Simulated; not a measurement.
{"formula": "SrRhZnGa", "space_group": "R3m", "property": "plasma frequency and Fermi velocity", "method": {"name": "r²SCAN", "program": "The DFT code and BoltzTraP2 26.3.1", "known_error": "In our tests on 28 metals, its plasma frequencies missed the measured ones by 13% in the median and were mostly too high, most of all in the magnets Fe and FeSn, at 1.7 and 2.6 times the measured."}, "notes": ["BoltzTraP2 interpolated the bands from 264 irreducible k-points. The sums over the Fermi surface are at 300 K, without spin–orbit coupling. The plasma frequency is Drude's, unscreened. All electrons are taken to have one mean free path λ, which isn't calculated. Correlations that make electrons heavier are left out."], "values": {"plasma_frequency_eV": 5.05, "rms_fermi_velocity_1e5_m_per_s": 7.09, "resistivity_times_mean_free_path_1e-16_ohm_m2": 14.9, "lowest_plasma_frequency_eV": 2.52, "highest_plasma_frequency_eV": 5.93, "resistivity_times_mean_free_path_along_best_axis_1e-16_ohm_m2": 11.4, "resistivity_times_mean_free_path_along_worst_axis_1e-16_ohm_m2": 37.6}, "structure": {"cell": {"a": 4.341, "c": 16.353}, "sites": [["Sr", "3a", 0, 0, 0], ["Rh", "3a", 0, 0, 0.1885], ["Zn", "3a", 0, 0, 0.8108], ["Ga", "3a", 0, 0, 0.5241]], "relaxed_in": "r²SCAN", "starting_structure": "a calculated one from the Alexandria database"}, "ground_state": {"method": "r²SCAN", "program": "dft", "energy_above_hull_meV_per_atom": 61, "magnetic_order": "none"}, "notes_on_the_results": {"notes": ["The plasma frequency is 5.93 eV in the ab plane and 2.52 along c, with a root mean square of 5.05. On their own k-mesh, these sums have 0.43 states per eV and atom at the Fermi level.", "The resistivity times λ is 11.4 × 10⁻¹⁶ Ω m² in the ab plane and 37.6 along c, with a harmonic mean of 14.9."]}, "run_times": {"this_property": ["r²SCAN single point with band energies, 3 runs (4 atoms, 675 k-points): from 15 s (bands at 101 k-points) to 25 s (bands at 264 k-points) on 4 vCPUs (AMD EPYC), summing to 61 s.", "BoltzTraP2, band interpolation and Boltzmann transport, 2 runs (4 atoms, 2 bands): 6 s (101 irreducible k-points) and 6 s (264 irreducible k-points) on 4 vCPUs (AMD EPYC).", "Together these used 4.9 vCPU-minutes."]}}